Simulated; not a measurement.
{"formula": "NiGeAs", "space_group": "Pmn2_1", "property": "orbital make-up of the electronic states", "method": {"name": "r²SCAN, with Löwdin's projections of the states", "program": "our DFT code", "known_error": "In our tests on 61 crystals, our DFT code and VASP agreed within 0.05 eV on a centre and 1 point on a share nine times in ten, but another choice of orbitals often changes a share by 10 to 60% of itself, and typically moves a centre by 0.1 eV, or by 0.3 for an early metal's d and 0.7 for a metal's p."}, "notes": ["Our DFT code projects the states on free atoms' orbitals, made orthogonal by Löwdin's method, and our own script averages over energy, so counts and shares are approximate.", "A shell's centre is the mean energy of the middle 80% of its filled states, over all its element's atoms, and its marks are the means around their 10% and 90% points. Its count includes its share of the bonds, so a formally empty shell has one too.", "Energies are from the Fermi level, and states are counted down to −12 eV, or −17 for Ge 4s, Ge 4p, As 4s and As 4p. A shell may have gaps between its marks, so its centre is a mean and needn't be a level. Weight in a distant band can pull a mark far out, and the centre too.", "Densities of states are of both spins, and are converged to about 5%, except beside narrow peaks and in dips. Those at the Fermi level are averaged over about 0.1 eV, so beside a steep edge they take in its tail.", "The rest of the states lies in shells that aren't named, such as most elements' outer s, or in no orbital, as between the atoms. Most metals' empty p shells aren't projected on, so their neighbours' counts and shares take in part of that weight."], "structure": {"cell": {"a": 2.995, "b": 5.266, "c": 5.946}, "sites": [["Ni", "2a", 0, 0.2416, 0], ["Ge", "2a", 0, 0.4352, 0.3637], ["As", "2a", 0, 0.0719, 0.6318]], "relaxed_in": "r²SCAN", "starting_structure": "a calculated one from the Alexandria database"}, "values": {"filled_shells": {"Ni 3d": {"electrons_per_atom": 8.8, "centre_eV": -2.66, "lower_mark_eV": -4.2, "upper_mark_eV": -1.5}, "Ge 4s": {"electrons_per_atom": 1.6, "centre_eV": -8.39, "lower_mark_eV": -11.6, "upper_mark_eV": -3.6}, "Ge 4p": {"electrons_per_atom": 2.6, "centre_eV": -3.6, "lower_mark_eV": null, "upper_mark_eV": -0.9}, "As 4s": {"electrons_per_atom": 1.7, "centre_eV": -11.22, "lower_mark_eV": -13.4, "upper_mark_eV": -5.5}, "As 4p": {"electrons_per_atom": 3.5, "centre_eV": -3.79, "lower_mark_eV": -7.8, "upper_mark_eV": -0.9}}, "states_at_the_fermi_level_per_eV_per_atom": 0.18, "mean_states_per_eV_per_atom_in_ranges_from_the_fermi_level": {"−1.5 to 0 eV": 0.48, "−0.3 to 0 eV": 0.2, "0 to 0.3 eV": 0.18, "0 to 1.5 eV": 0.35}, "shares_at_the_fermi_level_percent": {"Ni 3d": 35, "As 4p": 32, "Ge 4p": 21, "Ge 4s": 4, "As 4s": 4, "the rest": 4}, "states_at_the_fermi_level_per_eV_per_atom_of_its_element": {"Ni 3d": 0.19, "Ge 4s": 0.024, "Ge 4p": 0.11, "As 4s": 0.021, "As 4p": 0.17}}, "ground_state": {"method": "r²SCAN", "program": "our DFT code", "energy_above_hull_meV_per_atom": 37, "magnetic_order": "none"}, "notes_on_the_results": {"notes": ["Part of Ge 4p lies far down, among the s bands, which pull its lower mark down to −9.4 eV, so that isn't given as a value.", "Within 1.5 eV of the Fermi level the density of states, per eV and atom and averaged over about 0.1 eV, is highest (0.77) at −1.25 eV. Within 1.5 eV of the Fermi level it is lowest (0.18) at +0.05 eV."]}, "run_times": {"this_property": ["Our DFT code, r²SCAN single point with density of states (6 atoms, 504 k-points, 3,146-point k-mesh for the density of states): 61 s on 16 vCPUs (Intel Xeon)."]}}